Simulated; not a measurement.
{"formula": "Fe(C3H6O)2(SCN)2", "space_group": "P-1", "property": "electric field gradients and quadrupole couplings", "method": {"name": "r²SCAN+rVV10", "program": "dft", "known_error": "In our tests on 74 crystals, none a known magnet or with a U, 83 quadrupole couplings lay typically 10% from the measured ones, but small ones can be far off, and in four salts with nearly degenerate d orbitals Fe's Mössbauer splittings were mostly 1.6 to 3 times too large."}, "notes": ["The gradients are for atoms at rest. Vzz is the tensor's principal value of largest size. A coupling is the size of eQVzz/h, for the isotope's tabulated quadrupole moment Q (Stone, IAEA, INDC(NDS)-0833, 2021). A site's number counts its element's sites in the structure's order.", "The gradients are those of the magnetic state, whose order, uneven filling of the orbitals or slight distortion can give a site a gradient or an asymmetry that the structure's symmetry forbids. Where it makes a site's atoms differ, the largest is given. An NQR line leaves out the hyperfine field of that order, which would split it.", "Our tests had no ²H, and no ¹⁴N in a molecule. Where water or a CH₃, NH₃ or NH₄ group turns, a measured coupling is an average, and can be far smaller.", "The remaining notes are on the crystal's structure and ground state.", "Without a U, the gap in r²SCAN+rVV10 of a compound with moments on an open d shell can be several times too narrow.", "r²SCAN+rVV10 can choose the wrong magnetic order, or give one to a crystal that really has none."], "caution": "Some of these results are doubtful; see the notes after them.", "structure": {"cell": {"a": 5.646, "b": 7.476, "c": 7.644, "alpha": 108.08, "beta": 100.25, "gamma": 96.9}, "sites": [["N", "2i", 0.24, 0.895, 0.8428], ["H", "2i", 0.0359, 0.5577, 0.7559], ["H", "2i", 0.1505, 0.6199, 0.4453], ["H", "2i", 0.1558, 0.3534, 0.6432], ["H", "2i", 0.3975, 0.5421, 0.1676], ["H", "2i", 0.406, 0.7295, 0.0651], ["H", "2i", 0.4795, 0.7825, 0.3141], ["Fe", "1a", 0, 0, 0], ["C", "2i", -0.0081, 0.4027, 0.6805], ["C", "2i", 0.103, 0.6916, 0.1941], ["C", "2i", 0.3613, 0.6854, 0.1798], ["C", "2i", 0.4136, 0.8583, 0.7847], ["O", "2i", 0.0322, 0.2313, 0.893], ["S", "2i", 0.3421, 0.1925, 0.2914]], "relaxed_in": "r²SCAN+rVV10", "starting_structure": "a measured one from the Crystallography Open Database"}, "values": {"sites": {"N": {"Vzz_1e21_V_per_m2": -3.21, "asymmetry": 0.28, "Vzz_axis": "towards a neighbouring C", "isotope": "14N", "quadrupole_coupling_size_MHz": 1.58, "highest_NQR_line_MHz": 1.3}, "H1": {"Vzz_1e21_V_per_m2": 2.68, "asymmetry": 0.03, "isotope": "2H", "quadrupole_coupling_size_MHz": 0.185, "highest_NQR_line_MHz": 0.14}, "H2": {"Vzz_1e21_V_per_m2": 2.78, "asymmetry": 0.05, "isotope": "2H", "quadrupole_coupling_size_MHz": 0.192, "highest_NQR_line_MHz": 0.146}, "H3": {"Vzz_1e21_V_per_m2": 2.83, "asymmetry": 0.03, "isotope": "2H", "quadrupole_coupling_size_MHz": 0.195, "highest_NQR_line_MHz": 0.148}, "H4": {"Vzz_1e21_V_per_m2": 2.73, "asymmetry": 0.04, "isotope": "2H", "quadrupole_coupling_size_MHz": 0.188, "highest_NQR_line_MHz": 0.143}, "H5": {"Vzz_1e21_V_per_m2": 2.83, "asymmetry": 0.02, "isotope": "2H", "quadrupole_coupling_size_MHz": 0.196, "highest_NQR_line_MHz": 0.148}, "H6": {"Vzz_1e21_V_per_m2": 2.71, "asymmetry": 0.03, "isotope": "2H", "quadrupole_coupling_size_MHz": 0.187, "highest_NQR_line_MHz": 0.142}, "Fe": {"Vzz_1e21_V_per_m2": 20.2, "asymmetry": 0.57}, "C1": {"Vzz_1e21_V_per_m2": 0.73, "asymmetry": 0.73}, "C2": {"Vzz_1e21_V_per_m2": 6.08, "asymmetry": 0.35}, "C3": {"Vzz_1e21_V_per_m2": -0.79, "asymmetry": 0.91}, "C4": {"Vzz_1e21_V_per_m2": -3.12, "asymmetry": 0.23}, "O": {"Vzz_1e21_V_per_m2": -16.6, "asymmetry": 0.06, "isotope": "17O", "quadrupole_coupling_size_MHz": 10.3, "highest_NQR_line_MHz": 3.08}, "S": {"Vzz_1e21_V_per_m2": 21.0, "asymmetry": 0.12, "isotope": "33S", "quadrupole_coupling_size_MHz": 35.3, "highest_NQR_line_MHz": 17.7}}}, "ground_state": {"method": "r²SCAN+rVV10", "program": "dft", "energy_above_hull_meV_per_atom": 219, "magnetic_order": "ferromagnetic", "kind_of_order_is_decided_in_this_method": false}, "notes_on_the_results": {"notes": ["By Löwdin's projections, N's p orbital along the axis of Vzz holds 1.45 electrons, and the two across it 1.26 each on average. These counts move charge from anions to cations, so they compare only between sites with like neighbours, and to about 0.03 electron. In our tests an imbalance of under 0.2 electron followed the gradient poorly.", "Where the asymmetry is near 1, Vzz's sign and axis say little.", "The remaining notes are on the crystal's structure and ground state.", "Its volume ends 5% smaller than in the measured structure from which it began. The calculation leaves out thermal and zero-point expansion.", "The magnetic order is undecided, since the lowest states are too close to rank with confidence."]}, "run_times": {"this_property": ["r²SCAN+rVV10 single point with electric field gradients (27 atoms, 140 k-points, spin-polarised): 57 s on 16 vCPUs (AMD EPYC).", "r²SCAN+rVV10 single point (27 atoms, 140 k-points, spin-polarised): 60 s on 16 vCPUs (AMD EPYC).", "Together these used 31 vCPU-minutes."]}}